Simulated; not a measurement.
{"formula": "Ba2Si", "space_group": "Pnma", "property": "point defect", "of": {"defect": "V on Ba's site", "site": ["Ba", "4c", 0.1464, 0.25, 0.5835]}, "method": {"name": "r²SCAN supercell at one k-point, searched from several starting structures in PBEsol, corrected for its size, and set against HSE06's band edges", "program": "VASP 6.6.1, with our DFT code for the band edges and the permittivity, and pydefect 0.10.1 for the correction", "known_error": "Twenty-nine levels of Ti to Cu, nearly all in tetrahedral semiconductors, were 0.2 eV from measured ones on average, but both in gaps of over 3.5 eV were 0.8 too high; formation energies were 0.5 eV off for Schottky and Frenkel pairs, nearly all in halides, and a like calculation of neutral oxygen vacancies was 0.8 eV off."}, "caution": "Some of these results are doubtful; see the notes after them.", "values": {"host_band_gap_eV": 0.3, "stable_charges": [3, 2, 1, 0], "transition_levels": [{"charges": "+3/+2", "above_valence_band_eV": 0.03, "below_conduction_band_eV": 0.27}, {"charges": "+2/+1", "above_valence_band_eV": 0.08, "below_conduction_band_eV": 0.22}, {"charges": "+1/0", "above_valence_band_eV": 0.22, "below_conduction_band_eV": 0.08}], "formation_energy_with_fermi_level_at_valence_band_top_eV": {"+3": 2.02, "+2": 2.05, "+1": 2.14, "0": 2.36, "-1": 2.84}, "formation_energy_with_fermi_level_in_mid_gap_eV": 2.29, "growth_for_these_energies": {"favours_the_defect": "most", "chemical_potentials_from_elements_at_0_K_eV": {"V": -0.28, "Ba": -0.08}, "in_equilibrium_with": ["solid V₃Si from the Materials Project", "solid V₅Si₃ from the Materials Project"]}, "unpaired_electrons": {"+3": 0, "+2": 1, "+1": 2, "0": 3}}, "structure": {"cell": {"a": 8.465, "b": 5.411, "c": 10.121}, "sites": [["Ba", "4c", 0.0189, 0.25, 0.1715], ["Ba", "4c", 0.1464, 0.25, 0.5835], ["Si", "4c", 0.2492, 0.25, 0.9003]], "relaxed_in": "r²SCAN", "starting_structure": "a calculated one from the Materials Project"}, "ground_state": {"method": "r²SCAN", "program": "our DFT code", "energy_above_hull_meV_per_atom": 0, "magnetic_order": "none"}, "notes_on_the_results": {"notes": ["Charges from +3 to −1 were calculated, in a supercell of 48 atoms whose images lie 13.2 Å apart. There, at one mean-value k-point, away from Γ, VASP relaxed 29 defect structures with PBEsol, and then, with r²SCAN, the best at each charge that the defect held. A relaxation stops, often at its first step in the second functional, once it is predicted to gain under 4 meV more in the first or 8 meV in the second, and that gain is counted. One that runs out of steps may have up to 50 meV left. The size correction (after Kumagai and Oba) uses a static permittivity of 26 to 39 by axis, from our DFT code's perturbation theory with r²SCAN. That functional gives this crystal a direct gap of only 0.16 eV, so the permittivity is a rough one, from a coarse k-mesh that avoids the points of high symmetry. Of two sites it is on the one that is lowest at a charge of +3, by 1.30 eV in PBEsol. Its other charges were started only there, and on another site its levels may differ.", "Aligned by the mean electrostatic potential, HSE06's valence-band top lies 0.18 eV below r²SCAN's, and its conduction-band bottom level with r²SCAN's, whose gap is 0.13 eV with the supercell's settings. Unless it is said below, a deep level stays put while those edges move, so its depth changes by that edge's shift.", "No negative state was found to be stable in the gap (though the crossing (0/−1) lies only 0.18 eV inside the conduction band).", "At a charge of +3, it has 4 Si at 2.45 to 2.61 Å and 6 Ba at 3.62 to 4.06 Å, where Ba had 4 Si at 3.32 to 3.40 Å and 6 Ba at 3.93 to 4.04 Å, and 3 Si atoms have moved 0.8 to 1.0 Å towards the defect's site. At a charge of +2, with one unpaired electron and 81% of the atoms' spin on one V, it has 4 Si at 2.61 to 2.76 Å and 6 Ba at 3.70 to 3.99 Å, where Ba had 4 Si at 3.32 to 3.40 Å and 6 Ba at 3.93 to 4.04 Å, and 3 Si atoms have moved 0.7 to 0.8 Å towards the defect's site. At a charge of +1, with two unpaired electrons and 89% of the atoms' spin on one V, it has 4 Si at 2.73 to 2.93 Å and 6 Ba at 3.72 to 3.93 Å, where Ba had 4 Si at 3.32 to 3.40 Å and 6 Ba at 3.93 to 4.04 Å. At a charge of 0, with three unpaired electrons and 90% of the atoms' spin on one V, it has 4 Si at 2.81 to 3.19 Å and 6 Ba at 3.67 to 3.89 Å, where Ba had 4 Si at 3.32 to 3.40 Å and 6 Ba at 3.93 to 4.04 Å, and lies 0.3 Å off the site.", "Where V has a partly filled d or f shell, its levels are less sure, since r²SCAN misplaces such a shell. That near the valence-band top, and at so high a charge, (+3/+2) and (+2/+1) may not lie in the gap at all, given the error of the correction for the cell's size.", "The level (+3/+2) lies inside r²SCAN's own valence band, and would leave the gap if it moved with that edge to HSE06's. The level (+2/+1) lies inside r²SCAN's own valence band, and would leave the gap if it moved with that edge to HSE06's. The charges +2 and +1 are stable by 0.07 eV at most, which is within this method's error, so they may not all be stable. Only the nearest neighbours are listed, so longer bonds may be left out.", "The remaining notes are on the crystal's structure and ground state.", "In r²SCAN, a gap as narrow as this crystal's is often half the real one, or less."]}, "run_times": {"this_property": ["Our DFT code, r²SCAN single point, 2 runs (12 atoms): 10 s (24 k-points) and 18 s (90 k-points) on 4 vCPUs (Intel Xeon).", "Our DFT code, HSE06 single point with band energies, 2 runs (12 atoms, 32 k-points): 69 s (bands at 2 k-points) and 92 s (bands at 4 k-points) on 32 vCPUs (Intel Xeon).", "Our DFT code, r²SCAN single point with band energies (12 atoms, 54 k-points, bands at 4 k-points): 15 s on 4 vCPUs (Intel Xeon).", "Our DFT code, r²SCAN DFPT permittivity and Born charges with their ground state (12 atoms, 24 k-points): 3.1 min on 16 vCPUs (Intel Xeon).", "Our DFT code, r²SCAN DFPT Γ-point phonons with their ground state (12 atoms, 24 k-points): 5.2 min on 16 vCPUs (Intel Xeon).", "pydefect, finite-size charge corrections, 30 runs: 2 to 3 s each on 4 vCPUs, summing to 67 s.", "Its runs, timed or not, include those on the perfect crystal, and any on an element, but not those behind its hull of competing phases."]}}